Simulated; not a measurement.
{"formula": "NiPdTaTe3", "space_group": "P2_1/m", "property": "plasma frequency and Fermi velocity", "method": {"name": "r²SCAN+rVV10", "program": "The DFT code and BoltzTraP2 26.3.1", "known_error": "In our tests on 28 metals, its plasma frequencies missed the measured ones by 13% in the median and were mostly too high, most of all in the magnets Fe and FeSn, at 1.7 and 2.6 times the measured."}, "notes": ["BoltzTraP2 interpolated the bands from 4214 irreducible k-points. The sums over the Fermi surface are at 300 K, without spin–orbit coupling. The plasma frequency is Drude's, unscreened. All electrons are taken to have one mean free path λ, which isn't calculated. Correlations that make electrons heavier are left out."], "values": {"plasma_frequency_eV": 2.17, "rms_fermi_velocity_1e5_m_per_s": 3.44, "resistivity_times_mean_free_path_1e-16_ohm_m2": 39.7, "lowest_plasma_frequency_eV": 0.7, "highest_plasma_frequency_eV": 3.36, "resistivity_times_mean_free_path_along_best_axis_1e-16_ohm_m2": 17.6, "resistivity_times_mean_free_path_along_worst_axis_1e-16_ohm_m2": 262}, "structure": {"cell": {"a": 7.694, "b": 3.74, "c": 10.387, "beta": 106.94}, "sites": [["Ni", "2e", 0.0427, 0.25, 0.4355], ["Pd", "2e", 0.6106, 0.25, 0.0926], ["Ta", "2e", 0.1997, 0.25, 0.6965], ["Te", "2e", 0.5674, 0.25, 0.8177], ["Te", "2e", 0.7272, 0.25, 0.4944], ["Te", "2e", 0.9717, 0.25, 0.1792]], "relaxed_in": "r²SCAN+rVV10", "starting_structure": "a calculated one, made by putting other elements into a structure from the Materials Project or the Crystallography Open Database and relaxing it with the learned potential PET-OMat"}, "ground_state": {"method": "r²SCAN+rVV10", "program": "dft", "energy_above_hull_meV_per_atom": 0, "magnetic_order": "none"}, "notes_on_the_results": {"notes": ["The plasma frequency is 3.36 eV along b, 1.54 at 12° from [101] and 0.70 at 6° from [10−1], with a root mean square of 2.17. On their own k-mesh, these sums have 0.36 states per eV and atom at the Fermi level.", "The resistivity times λ is 17.6 × 10⁻¹⁶ Ω m² along b, 67.1 at 12° from [101] and 262 at 6° from [10−1], with a harmonic mean of 39.7."]}, "run_times": {"this_property": ["r²SCAN+rVV10 single point with band energies, 13 runs (12 atoms, 160 k-points): from 15 s (bands at 84 k-points) to 53 s (bands at 1,053 k-points) on 16 vCPUs (AMD EPYC), summing to 7.9 min.", "BoltzTraP2, band interpolation and Boltzmann transport, 4 runs (12 atoms, 6 bands): from 4 s (84 irreducible k-points) to 14 s (1,518 irreducible k-points) on 4 vCPUs (AMD EPYC), summing to 27 s.", "BoltzTraP2, band interpolation and Boltzmann transport (12 atoms, 6 bands, 4,214 irreducible k-points): 39 s on 32 vCPUs (Intel Xeon).", "Together these used 2.5 vCPU-hours."]}}